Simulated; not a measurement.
{"title": "Zn dissolved in hexagonal NbN", "series": ["Guests in hexagonal NbN, between the sites", "Guests in hexagonal NbN, on the N site", "Guests in hexagonal NbN, on the Nb site", "Zn in conducting nitrides, between the sites", "Zn in conducting nitrides, on a metal's site", "Zn in conducting nitrides, on a non-metal's site"], "method": "Plane-wave PAW DFT in our DFT code, in a neutral periodic cell of the ideal crystal, of fixed size, at 0 K, with no zero-point energy or spin–orbit coupling. The learned potential PET-OMat-S 1.0 proposed starting structures, and gives none of the values. r²SCAN relaxed them with quicker settings: a 2×2×2 k-mesh, a smearing of 0.2 eV, coarser grids, larger cores for a host's late metals, and plane waves that fade out around 390 eV. r²SCAN's energies are single points at those structures, on a 6×6×6 mesh (interpolated from a coarser one) with that cutoff at 510 eV and a search for lower electronic and magnetic states, and are extrapolated from a smearing of 0.1 eV to none. PBEsol, RPBE and optB86b-vdW gave single points on the coarse mesh, with spin only where r²SCAN has moments and with those structures stretched to each one's own lattice, and take r²SCAN's correction for the mesh.", "definitions": "A solution energy is that of putting one guest atom in the crystal, and is positive where that costs energy. The guest comes from hexagonal close-packed Zn. A removed host atom goes to a reservoir at either of two limits. Each is where the host meets that pure element (body-centred cubic Nb; N₂ gas) or, if that comes first, where the other element's vacancies cost nothing. Each method has its own limits, which are named as in r²SCAN. These are outer bounds, which ignore antisites, the host's other compounds and any that the guest would form. A relaxation volume is by how much the defect would swell the crystal at a fixed shape (which the bulk modulus also assumes), from the cell's pressure. The strain energy is roughly what that swelling would take off the solution energy, and hasn't been taken off. A route's highest saddle includes the making of any vacancy, and so is its activation energy in equilibrium, along its easiest direction. Routes and sites that aren't listed aren't compared, and may be lower.", "known_errors": "These solution energies haven't been checked against measurements. Interstitials' barriers in compounds haven't been checked against measurements. In compounds, activation energies were on average 51% off the measured ones, and 9 of 10 were too high. That misses our mark for the values. In tests, a final mesh 1.6 times as dense moved 9 solution energies by 0.03 eV on average (0.9% of their size, and 0.06 eV at most). Cells of twice the size moved 15 solution energies by 0.05 eV on average (1.4% of their size, and 0.19 eV at most). VASP in our DFT code's place moved 9 solution energies by 0.01 eV on average (0.3% of their size, and 0.03 eV at most).", "host": {"name": "hexagonal NbN", "structure": "WC type", "space_group": "P-6m2 (187)", "r²SCAN lattice constants, Å": [2.953, 2.953, 2.876], "r²SCAN bulk modulus, GPa": 332, "supercell": "128 sites, at least 11.5 Å from their images", "formation energy, eV per atom": {"r²SCAN": -1.33, "PBEsol": -1.33, "RPBE": -0.95, "optB86b-vdW": -1.34}, "r²SCAN mean Bader charges, e": {"Nb": 1.59, "N": -1.59}, "r²SCAN chemical potentials, in eV from the pure elements'": {"Nb-rich": {"Nb": 0.0, "N": -2.66}, "N-rich": {"Nb": -2.66, "N": 0.0}}}, "sites": {"on the Nb site": {"solution energy, eV": {"against pure Nb": {"r²SCAN": 4.18, "PBEsol": 4.06, "RPBE": 3.86, "optB86b-vdW": 4.06}, "Nb-rich": {"r²SCAN": 4.18, "PBEsol": 4.06, "RPBE": 3.86, "optB86b-vdW": 4.06}, "N-rich": {"r²SCAN": 1.52, "PBEsol": 1.4, "RPBE": 1.96, "optB86b-vdW": 1.39}}, "agreement": "r²SCAN, PBEsol, RPBE and optB86b-vdW put its value against pure Nb from 3.86 to 4.18 eV, a spread of 8% of r²SCAN's value.", "in r²SCAN": {"guest's nearest atoms' distances, Å": {"N": [2.31, 2.31, 2.31, 2.31, 2.31, 2.31], "Nb": [2.83, 2.84, 2.94, 2.94, 2.94, 2.94, 2.95, 2.95]}, "guest's Bader charge, e": 0.89, "guest's Bader volume, Å³": 9.8, "guest's moment, μB": 0.14, "relaxation volume, Å³": -1.0, "those distances in the perfect crystal, Å": {"N": [2.23, 2.23, 2.23, 2.23, 2.23, 2.23], "Nb": [2.88, 2.88]}, "guest's distance from the site, Å": 0.01, "largest move of a host atom, Å": 0.08, "strain energy of the fixed cell, eV": 0.0, "atoms around the guest (x y z from it, Å)": "N 1.52 -0.88 1.49; N 1.52 -0.88 -1.49; N -1.53 -0.88 1.49; N -0.01 1.77 1.49; N -1.53 -0.88 -1.49; N -0.01 1.77 -1.49; Nb 0.00 0.00 2.83; Nb 0.00 0.00 -2.84; Nb 1.47 -2.54 0.00; Nb 2.94 0.00 0.00; Nb -1.48 -2.54 0.00; Nb 1.46 2.55 0.00; Nb -2.95 0.00 0.00; Nb -1.47 2.55 0.00"}}, "on the N site": {"solution energy, eV": {"against pure N": {"r²SCAN": 8.81, "PBEsol": 8.51, "RPBE": 7.84, "optB86b-vdW": 8.5}, "Nb-rich": {"r²SCAN": 6.15, "PBEsol": 5.85, "RPBE": 5.93, "optB86b-vdW": 5.83}, "N-rich": {"r²SCAN": 8.81, "PBEsol": 8.51, "RPBE": 7.84, "optB86b-vdW": 8.5}}, "agreement": "r²SCAN, PBEsol, RPBE and optB86b-vdW put its value against pure N from 7.84 to 8.81 eV, a spread of 11% of r²SCAN's value.", "in r²SCAN": {"guest's nearest atoms' distances, Å": {"Nb": [2.35, 2.35, 2.35, 2.35, 2.35, 2.35], "N": [2.92, 2.92, 2.99, 2.99, 3.0, 3.0, 3.0, 3.0]}, "guest's Bader charge, e": -0.68, "guest's Bader volume, Å³": 12.4, "guest's moment, μB": 0.0, "relaxation volume, Å³": 11.3, "those distances in the perfect crystal, Å": {"Nb": [2.23, 2.23, 2.23, 2.23, 2.23, 2.23], "N": [2.88, 2.88]}, "guest's distance from the site, Å": 0.0, "largest move of a host atom, Å": 0.13, "strain energy of the fixed cell, eV": 0.09, "atoms around the guest (x y z from it, Å)": "Nb 0.00 -1.82 1.49; Nb 0.00 -1.82 -1.49; Nb 1.58 0.91 1.49; Nb 1.58 0.91 -1.49; Nb -1.58 0.91 1.49; Nb -1.58 0.91 -1.49; N 0.00 0.00 2.92; N 0.00 0.00 -2.92; N 1.48 -2.60 0.00; N 2.99 0.02 0.00; N -1.49 -2.60 0.00; N 1.51 2.59 0.00; N -3.00 0.02 0.00; N -1.51 2.59 0.00"}}, "added, as an interstitial": {"solution energy, eV": {"r²SCAN": 8.24, "PBEsol": 8.28, "RPBE": 8.23, "optB86b-vdW": 8.26}, "agreement": "r²SCAN, PBEsol, RPBE and optB86b-vdW put it from 8.23 to 8.28 eV, a spread of 1% of r²SCAN's value.", "in r²SCAN": {"form": "The guest lies off the sites, 1.7 Å from the nearest.", "guest's nearest atoms' distances, Å": {"N": [1.87, 1.87, 1.87], "Nb": [2.38, 2.38, 2.38, 2.38, 2.38, 2.38]}, "guest's Bader charge, e": 0.16, "guest's Bader volume, Å³": 8.7, "guest's moment, μB": 0.0, "relaxation volume, Å³": 15.8, "atoms around the guest (x y z from it, Å)": "N -1.62 0.93 0.00; N 0.00 -1.87 0.00; N 1.62 0.93 0.00; Nb -1.59 -0.92 -1.52; Nb 0.00 1.83 -1.52; Nb 1.59 -0.92 -1.52; Nb -1.59 -0.92 1.52; Nb 1.59 -0.92 1.52; Nb 0.00 1.83 1.52; N -1.49 0.86 -2.89; N 0.00 -1.72 -2.89; N 1.49 0.86 -2.89; N -1.49 0.86 2.89; N 0.00 -1.72 2.89; N 1.49 0.86 2.89; N -2.97 -1.72 0.00; N 0.00 3.44 0.00; N 2.98 -1.72 0.00", "strain energy of the fixed cell, eV": 0.19}}}, "compared": {"Nb-rich": {"lowest of these sites": {"r²SCAN": "Nb site", "PBEsol": "Nb site", "RPBE": "Nb site", "optB86b-vdW": "Nb site"}, "each route's highest saddle over the guest on its lowest site, eV": {"as an interstitial": {"r²SCAN": 7.37, "PBEsol": 7.45, "RPBE": 7.16, "optB86b-vdW": 7.35}, "by Nb vacancies": {"r²SCAN": 5.45, "PBEsol": 5.69, "RPBE": 4.8, "optB86b-vdW": 5.65}, "by N vacancies": {"r²SCAN": 6.43, "PBEsol": 5.97, "RPBE": 6.02, "optB86b-vdW": 5.98}}, "lowest of these routes": {"r²SCAN": "by Nb vacancies", "PBEsol": "by Nb vacancies", "RPBE": "by Nb vacancies", "optB86b-vdW": "by Nb vacancies"}}, "N-rich": {"lowest of these sites": {"r²SCAN": "Nb site", "PBEsol": "Nb site", "RPBE": "Nb site", "optB86b-vdW": "Nb site"}, "each route's highest saddle over the guest on its lowest site, eV": {"as an interstitial": {"r²SCAN": 10.03, "PBEsol": 10.12, "RPBE": 9.07, "optB86b-vdW": 10.02}, "by Nb vacancies": {"r²SCAN": 2.79, "PBEsol": 3.03, "RPBE": 2.89, "optB86b-vdW": 2.98}, "by N vacancies": {"r²SCAN": 14.4, "PBEsol": 13.96, "RPBE": 11.75, "optB86b-vdW": 13.99}}, "lowest of these routes": {"r²SCAN": "by Nb vacancies", "PBEsol": "by Nb vacancies", "RPBE": "by Nb vacancies", "optB86b-vdW": "by Nb vacancies"}}}, "run_times": ["r²SCAN relaxation of the perfect supercell, in our DFT code (128 atoms): 78 s on 16 vCPUs (AMD EPYC).", "r²SCAN single points at the full cutoff, on the fine mesh with a search for lower electronic states, and on the coarse mesh, in our DFT code (128 atoms): 542 s on 16 vCPUs (AMD EPYC).", "single points in PBEsol, RPBE, optB86b-vdW, in our DFT code (128 atoms): 111 s on 8 vCPUs (AMD EPYC).", "relaxations of a reference crystal or molecule in each functional, in our DFT code, 8 runs (1 to 2 atoms): 7 to 19 s each on 8 vCPUs (AMD EPYC).", "a search for single sites' forms with the learned potential PET-OMat-S 1.0, which only proposes structures, 2 runs (128 atoms): 70 to 72 s each on 4 vCPUs (AMD EPYC).", "r²SCAN relaxations of one site, in our DFT code, 2 runs (128 atoms): 94 to 109 s each on 8 vCPUs (AMD EPYC 9755, Intel Xeon 6975P-C).", "r²SCAN single points at the full cutoff, on the fine mesh with a search for lower electronic states, and on the coarse mesh, in our DFT code, 5 runs (128 to 129 atoms): 35 to 80 s each on one H100.", "single points in PBEsol, RPBE, optB86b-vdW, in our DFT code, 3 runs (128 to 129 atoms): 16 to 27 s each on one H100.", "a search for forms and paths with the learned potential PET-OMat-S 1.0, which only proposes structures (129 atoms): 4,270 s on 8 vCPUs (AMD EPYC).", "a stretch of the search for the lowest path, which is many r²SCAN relaxations and elastic bands, in our DFT code (129 atoms): 145 s on one H100."]}